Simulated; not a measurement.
{"formula": "GeS2", "space_group": "I4_1/acd", "property": "self-trapping of a carrier as a small polaron", "of": {"carrier": "hole"}, "method": {"name": "r²SCAN+rVV10 supercell at one k-point, searched from several distortions in PBEsol, with the carrier's self-interaction avoided by taking its energy from an orbital of the distorted, neutral cell and its forces from a run with a twentieth of it, and corrected for the cell's size", "program": "VASP 6.6.1, with our DFT code for the permittivities, and pydefect 0.10.1 for the correction", "known_error": "In 34 cases in oxides and halides, of which only three were free holes, it agreed with measurement on whether a carrier traps itself."}, "notes": ["A starting distortion around a single atom was calculated for S, and for no other element.", "The remaining notes are on the crystal's structure and ground state.", "The gap in r²SCAN+rVV10 is typically 20 to 30% too narrow, by our tests."], "caution": "Some of these results are doubtful; see the notes after them.", "structure": {"origin_choice": 2, "cell": {"a": 11.046, "c": 18.837}, "sites": [["Ge", "32g", 0.0943, 0.1247, 0.3109], ["S", "16d", 0, 0.25, 0.0137], ["S", "16e", 0.2125, 0, 0.25], ["S", "32g", 0.0307, 0.0136, 0.8759]], "relaxed_in": "r²SCAN+rVV10", "starting_structure": "a calculated one from the Materials Project"}, "values": {"trapping_energy_eV": 0.0}, "ground_state": {"method": "r²SCAN+rVV10", "program": "our DFT code", "energy_above_hull_meV_per_atom": 0, "magnetic_order": "none"}, "notes_on_the_results": {"notes": ["The supercell has 48 atoms, and its images lie 11.0 Å apart. In that cell, at one mean-value k-point, away from Γ, VASP relaxed five starting distortions with PBEsol, and then with r²SCAN+rVV10 the three lowest that stayed localised. In r²SCAN+rVV10, at that k-point, the undistorted cell's highest filled orbital is 96% on S, counting only what lies within spheres about the atoms.", "No self-trapped hole was found. Held on a pair of S that were 3.59 Å apart, it costs 0.00 eV more than a free hole at the valence-band top, and is on the verge of spreading out. So the trapping energy is given as 0, though that cost is within this method's error. A large polaron, wider than the cell, isn't ruled out.", "Another form of this crystal is 2 meV per atom lower, so this one may be unstable to a distortion that this supercell can't hold."]}, "run_times": {"this_property": ["Our DFT code, r²SCAN single point (48 atoms, 2×2×2 k-mesh): 22 s on 4 vCPUs (AMD EPYC).", "Our DFT code, r²SCAN single point (48 atoms, 32 k-points): 20 s on 16 vCPUs (AMD EPYC).", "Our DFT code, r²SCAN single point with band energies, 3 runs (48 atoms, 2×2×2 k-mesh): from 20 s (bands at 6 k-points) to 40 s (bands at 31 k-points) on 16 vCPUs (AMD EPYC), summing to 84 s.", "Our DFT code, r²SCAN DFPT Γ-point phonons, permittivity and Born charges with their ground state (48 atoms, 16 k-points, further k-points of its own for the field's response): 4.5 min on 16 vCPUs (AMD EPYC).", "pydefect, finite-size charge corrections, 8 runs: 3 to 5 s each on 4 vCPUs (Intel Xeon), summing to 30 s."]}}